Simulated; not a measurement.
{"formula": "MgScGaO4", "space_group": "Imma", "property": "refractive index and optical absorption", "method": {"name": "r²SCAN by independent particles, moved to HSE06's gap, without excitons, local fields, phonons or spin–orbit coupling", "program": "dft", "known_error": "In our tests on 54 crystals with direct gaps over 1.2 eV, it missed the refractive index measured below the gap by 3% on average, while Abbe numbers were about a quarter too high, and absorption near the edge was often only half the measured."}, "notes": ["The remaining notes are on the crystal's structure and ground state.", "The gap in r²SCAN is typically 20 to 30% too narrow, by our tests."], "values": {"refractive_index_at_long_wavelengths": 1.86, "electronic_permittivity": 3.46, "refractive_index_at_589_nm": 1.89, "refractive_index_at_589_nm_by_polarisation": {"along a": 1.87, "along b": 1.89, "along c": 1.9}, "birefringence_at_long_wavelengths": 0.028, "birefringence_at_589_nm": 0.03, "abbe_number": 44, "onset_of_direct_absorption_at_1_per_μm_eV": 4.84, "onset_above_band_gap_eV": 0.06, "onset_of_direct_absorption_at_10_per_μm_eV": 6.58, "direct_absorption_at_589_nm_per_μm": 0, "efficiency_of_an_ideal_solar_cell_0.5_μm_thick_by_direct_absorption_percent": 0.0}, "structure": {"cell": {"a": 5.943, "b": 6.068, "c": 8.454}, "sites": [["Mg", "4c", 0.25, 0.25, 0.25], ["Sc", "4a", 0, 0, 0], ["Ga", "4e", 0, 0.25, 0.6293], ["O", "8h", 0, 0.007, 0.2468], ["O", "8i", 0.2435, 0.25, 0.0031]], "relaxed_in": "r²SCAN", "starting_structure": "a calculated one from the Alexandria database"}, "ground_state": {"method": "r²SCAN", "program": "dft", "energy_above_hull_meV_per_atom": 36, "magnetic_order": "none"}, "notes_on_the_results": {"notes": ["Every transition is moved up by 1.15 eV, which makes the least direct gap 4.78 eV, as in HSE06. That is also its band gap.", "The transition across r²SCAN's least direct gap, at Γ, is allowed: its Kane energy 2|p|²/m is 1.28 eV, as a mean over polarisations (3.8 along a, 0.00 along b and 0.00 along c). Another strong transition lies only 0.08 eV higher, and isn't counted.", "Some polarisation reaches 1 per μm at 4.79 eV, and at 4.96 eV all of them do, a spread of 0.16 eV. By axis, it is first reached at 4.79 eV along a, 4.96 eV along b and 4.85 eV along c.", "Up to 12 eV, the mean ε₂, smoothed, has peaks of 4.6 at 7.6 eV, 4.2 at 9.7 eV and 4.4 at 10.4 eV.", "The onsets share the error of HSE06's gap. In our tests on crystals other than halides to which it gave 4 to 6 eV, HSE06 missed 14 measured band gaps by 0.4 eV on average, nearly always too narrow, and 28 edges of absorption by as much, either way."]}, "run_times": {"this_property": ["HSE06 single point with band energies (14 atoms, 45 k-points, bands at 5 k-points): 14 s on 16 vCPUs (AMD EPYC).", "r²SCAN single point with independent-particle optics, 2 runs (14 atoms, 5×5×5 k-mesh): 14 s (1 k-point for the optics, 33 empty bands) and 3.1 min (47 empty bands) on 4 vCPUs (AMD EPYC).", "Together these used 17 vCPU-minutes."]}}